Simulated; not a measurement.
{"formula": "Ba3Ga2Sb4", "space_group": "C2/m", "property": "Seebeck coefficient against doping and temperature", "of": {"carriers": "holes"}, "method": {"name": "Boltzmann equation at a constant relaxation time, on HSE06's bands with spin–orbit coupling, as our own script fitted them to its levels and r²SCAN's", "program": "The DFT code and BoltzTraP2 26.3.1", "known_error": "In our tests on five undoped semimetals at 300 K, it had the wrong sign in two, and missed the measured coefficients by 8 to 79 μV/K, while it gave another, Fe₂VAl, a false gap of about 1 eV. In later tests with the DFT code on ScAs and WSi₂, whose bands overlap by over 1 eV, it had the right signs, and missed their small coefficients by up to 7 μV/K. Our only test on a doped crystal whose bands overlap by over 0.1 eV in r²SCAN was Cu₃SbSe₄, which is really a semiconductor, and there it missed measured coefficients by up to 370 μV/K. Our checks add no k-points between the lines that a note describes, so a value can occasionally be off by several times what they show, above all where many bands cross near an edge, as in a supercell."}, "notes": ["Each mass is that of one parabolic band with as many holes and the same conductivity or Seebeck coefficient. Those are of the holes alone, and count the undoped crystal's own among them.", "The values without an axis are for grains of all orientations side by side. In so low a symmetry the axes are the conductivity's principal ones, which are found anew at each doping and temperature.", "While one sign of carrier conducts, the coefficient depends on how the relaxation time changes with energy, and not on its length. The second set of values has scattering in proportion to the density of states, which in doped crystals missed measurements by more, nearly always falling short, and sometimes had the wrong sign. Among undoped semimetals it had the measured sign in CoSi, NbP, NbAs, TaAs and ScAs, but on r²SCAN's bands not in Fe₂VAl.", "Doping only moves the Fermi level in the static crystal's bands, which is crude at 10²¹ per cm³. Phonon drag and polarons are left out, and whether the crystal can be so doped or so heated isn't calculated."], "caution": "Some of these results are doubtful; see the notes after them.", "structure": {"cell": {"a": 17.307, "b": 4.67, "c": 8.13, "beta": 109.77}, "sites": [["Ba", "2a", 0, 0, 0], ["Ba", "4i", 0.1347, 0, 0.5574], ["Ga", "4i", 0.333, 0, 0.0226], ["Sb", "4i", 0.2137, 0, 0.1832], ["Sb", "4i", 0.4773, 0, 0.2921]], "relaxed_in": "r²SCAN+rVV10", "starting_structure": "a calculated one from the Open Quantum Materials Database"}, "values": {"net_doping_per_cm3": [1e+18, 1e+19, 1e+20, 1e+21], "seebeck_coefficient_microvolt_per_K": {"300 K": [-8, -8, -3, 30], "600 K": [-3, -3, 6, 45], "900 K": [0, 1, 8, 44]}, "seebeck_coefficient_with_scattering_by_density_of_states_microvolt_per_K": {"300 K": [-8, -7, -4, -11], "600 K": [-22, -22, -22, -32], "900 K": [-38, -38, -38, -44]}, "seebeck_coefficient_by_axis_microvolt_per_K": {"best conducting": {"300 K": [-24, -24, -17, 30], "600 K": [-28, -27, -16, 43], "900 K": [-31, -30, -21, 35]}, "second": {"300 K": [18, 18, 19, 32], "600 K": [38, 39, 42, 51], "900 K": [54, 55, 58, 60]}, "third": {"300 K": [-6, -6, -7, 28], "600 K": [3, 3, 5, 33], "900 K": [18, 18, 19, 33]}}, "conductivity_over_relaxation_time_1e18_per_ohm_m_s": {"300 K": [28, 27, 27, 47], "600 K": [29, 29, 29, 44], "900 K": [32, 32, 32, 42]}, "conductivity_over_relaxation_time_by_axis_1e18_per_ohm_m_s": {"best conducting": {"300 K": [44, 44, 40, 70], "600 K": [49, 49, 46, 65], "900 K": [56, 56, 54, 62]}, "second": {"300 K": [25, 25, 27, 56], "600 K": [26, 26, 28, 52], "900 K": [27, 27, 29, 49]}, "third": {"300 K": [14, 13, 13, 15], "600 K": [14, 14, 13, 16], "900 K": [14, 14, 14, 16]}}, "undoped_seebeck_coefficient_microvolt_per_K": {"300 K": -8, "600 K": -4, "900 K": 0}, "undoped_seebeck_coefficient_with_scattering_by_density_of_states_microvolt_per_K": {"300 K": -8, "600 K": -22, "900 K": -38}, "undoped_seebeck_coefficient_by_axis_microvolt_per_K": {"best conducting": {"300 K": -24, "600 K": -28, "900 K": -31}, "second": {"300 K": 18, "600 K": 38, "900 K": 54}, "third": {"300 K": -6, "600 K": 3, "900 K": 18}}, "undoped_conductivity_over_relaxation_time_1e18_per_ohm_m_s": {"300 K": 28, "600 K": 29, "900 K": 32}, "undoped_conductivity_over_relaxation_time_by_axis_1e18_per_ohm_m_s": {"best conducting": {"300 K": 44, "600 K": 49, "900 K": 56}, "second": {"300 K": 25, "600 K": 26, "900 K": 27}, "third": {"300 K": 14, "600 K": 14, "900 K": 14}}, "undoped_carriers_of_each_sign_per_cm3": {"300 K": 1.5e+20, "600 K": 1.8e+20, "900 K": 2.4e+20}, "fermi_level_below_the_valence_band_top_eV": {"300 K": [0.26, 0.26, 0.29, 0.47], "600 K": [0.25, 0.25, 0.28, 0.45], "900 K": [0.24, 0.24, 0.26, 0.43]}, "conductivity_mass_in_electron_masses": {"300 K": [0.29, 0.29, 0.31, 0.61], "600 K": [0.34, 0.34, 0.37, 0.66], "900 K": [0.43, 0.43, 0.46, 0.76]}, "seebeck_mass_in_electron_masses": {"300 K": [0.39, 0.4, 0.44, 1.1], "600 K": [0.5, 0.5, 0.56, 0.94], "900 K": [0.6, 0.61, 0.64, 0.83]}, "highest_power_factor_over_relaxation_time_1e10_W_per_m_K2_s": {"300 K": 4.4, "600 K": 9.0, "900 K": 8.2}, "doping_at_that_power_factor_per_cm3": {"300 K": 9e+20, "600 K": 1e+21, "900 K": 1e+21}, "seebeck_coefficient_at_that_power_factor_microvolt_per_K": {"300 K": 32, "600 K": 45, "900 K": 44}, "overlap_of_these_bands_eV": 0.46}, "ground_state": {"method": "r²SCAN+rVV10", "program": "dft", "energy_above_hull_meV_per_atom": 51, "magnetic_order": "none"}, "notes_on_the_results": {"notes": ["The bands are r²SCAN's, corrected by a fit to HSE06's own levels at 50 k-points. Near the edges the fit misses a point that is left out of it by about 14 meV, on average.", "The bands have an overlap of 0.46 eV. A narrow gap or an overlap can change much with the method, and these results with it. HSE06 was made self-consistent on a thin k-mesh, which can widen a narrow gap by about 0.05 eV.", "Within 0.3 eV of their top, the valence bands have maxima at a point near k = (0.99, 0.15, 0) (2 valleys). Here k is in the reciprocal axes of the conventional cell. Valleys with a barrier of under 15 meV between them count as one. Where two bands cross, the interpolation can make the crossing look like a valley.", "The sums count the calculated bands' states within 1.2 eV of the band edges, with BoltzTraP2's limit on the Fermi function's argument (fd._FD_XMAX) set to 60. For the second set, our script finds the mean squared velocity at each energy in bins of 0.005 meV, on up to eight randomly shifted k-meshes.", "BoltzTraP2 interpolated the bands from 3,224 k-points that symmetry leaves distinct, and misses further points near the edges by about 1 meV. The crystal's lattice planes lie up to 8.1 Å apart, so each k-point near a band edge was put on a line of 12 across the zone, at right angles to those planes. As a check, the sums were repeated with lines of half as many, and with a Fourier series that is smoother from one line to the next, and on a coarser mesh of the interpolated bands, each time with other random shifts. That changes the given tables of Seebeck coefficients and conductivities by 3% or less, with a coefficient's size taken as at least 86 μV/K and at most 500.", "If the real crystal has a gap, even HSE06 may leave it too narrow or closed, since the structure was relaxed without one, which can move the bonds that set it.", "The undoped crystal's own electrons and holes change the coefficient by 10 μV/K or more up to 10²⁰ per cm³ at 300 K, up to 10²¹ at 600 K and up to 10²¹ at 900 K, and the second set's often at heavier doping and lower temperature too. Those values, of which some even have their sign reversed, hang on the overlap, and on giving electrons and holes the same relaxation time.", "The undoped values hang on the overlap, and the coefficient above all on the assumption that electrons and holes have the same relaxation time.", "The highest power factor is sought among the dopings of 10¹⁷ to 10²¹ per cm³ that give the coefficient the carriers' own sign, and leave the Fermi level within 0.5 eV of the overlap. At 600 and 900 K it is still rising at one of those limits. At 300, 600 and 900 K its coefficient is under 100 μV/K in size, so the carriers' own conduction of heat would leave a poor thermoelectric."]}, "run_times": {"this_property": ["r²SCAN single point (9 atoms, 36 k-points): 15 s on 4 vCPUs (Intel Xeon).", "r²SCAN single point (9 atoms, 324 k-points): 7 s on 16 vCPUs (AMD EPYC).", "r²SCAN single point with band energies, 3 runs (9 atoms, 160 k-points): from 12 s (bands at 25 k-points) to 19 s (bands at 204 k-points) on 16 vCPUs (Intel Xeon), summing to 44 s.", "r²SCAN+SOC single point with band energies, 12 runs (9 atoms, 160 k-points): from 14 s (bands at 15 k-points) to 98 s (bands at 113 k-points) on 16 vCPUs, summing to 9.3 min.", "Gaussian-process model of a hybrid's correction to the bands, 4 runs: 2 s each on 4 vCPUs (Intel Xeon), summing to 8 s.", "HSE06+SOC single point with band energies, 3 runs (9 atoms, 12 k-points, light settings): from 73 s (bands at 13 k-points) to 83 s (bands at 18 k-points) on 16 vCPUs (AMD EPYC), summing to 3.9 min.", "r²SCAN+SOC single point with band energies, 21 runs (9 atoms, 160 k-points): from 46 s to 4.1 min (both of those: bands at 120 k-points) on 16 vCPUs (Intel Xeon), summing to 43 min.", "BoltzTraP2, band interpolation and Boltzmann transport, 3 runs (9 atoms, 8 bands): from 80 s (2,440 irreducible k-points) to 2.7 min (3,224 irreducible k-points) on 16 vCPUs (AMD EPYC), summing to 6.3 min.", "BoltzTraP2, band interpolation and Boltzmann transport (9 atoms, 8 bands, 3,224 irreducible k-points): 47 s on 4 vCPUs (AMD EPYC).", "BoltzTraP2, band interpolation and search for valleys (9 atoms, 8 bands, 712 irreducible k-points): 26 s on 4 vCPUs (Intel Xeon).", "Together these used 17 vCPU-hours."]}}